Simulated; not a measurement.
{"capacitor": "A film of wurtzite Al₀.₈₆B₀.₁₄N (0001), 8 cation planes thick, at the polar bulk's lattice, between N-ended TiN(111) electrodes", "model": "It's a periodic stack at 0 K, which starts as one domain with abrupt, coherent interfaces, though the search may move their outermost anions. One slab of the electrode joins the film's top to the next image's bottom, which shorts the capacitor. The cell's area is 55.8 Å², each plane has 7 of the film's cations, and the electrodes are strained onto it. The alloy is one ordered arrangement, with the same composition in every layer, and its rarer cations in zigzag chains of neighbours across the film, so its gap can differ from a random alloy's. Unless a change is named, the film starts stoichiometric, in whole bilayers. Polarisation is counted from the flat, layered form's, so it points to the metal-polar face.", "method": "Plane-wave PAW DFT in VASP 6.6.1 at 520 eV, with 4 irreducible k-points, Gaussian smearing of 0.15 eV and no spin. For each face the learned potential PET-MAD proposed structures, from a basin-hopping search of the registry and the outermost atoms' places, at one orientation of the electrode. Where it found several low ones, they were ranked by three DFT steps each, in a film of 6 cation planes whose middle was held as in the bulk. The whole stack's atoms and its third cell vector were then relaxed in r²SCAN+rVV10, with PET-MAD proposing the steps. Every other method is a single point on that structure. A barrier is the distance from the Fermi level to the film's band edge, extrapolated to its outermost cations along the straight line of the electrostatic potential at its middle's atoms, whose slope is the field. In a polar (001) fluorite that line is fitted with a tail from each face, which falls to 31% a plane, so its field is the one that the middle would have without the faces' distortions. r²SCAN+rVV10's edges are those of a crystal that repeats the film's middle, on a Γ-centred mesh and without spin–orbit coupling. Each other method's edges are those, moved by its difference from r²SCAN+rVV10 in the bulk. r²SCAN+rVV10, PBEsol, LDA and RPBE, whose gaps are too small, are each self-consistent in the whole stack, as is TASK, whose gap is wider. The values with HSE06's edges keep r²SCAN+rVV10's potential and Fermi level in the stack. The polarisation is the Berry phase of the crystal that repeats the middle, and the displacement field adds the electrons' response to the film's field, by PBEsol's optical permittivity. A layer's offset is null where it lacks a fifth or more of the bulk's anions. A contact is a pair within 1.2 times the sum of its covalent radii, and isn't a bond where anions lie between two metals.", "known_errors": "These ideal interfaces miss our marks against measured ones, which are rough, oxidised and full of defects. Our 52 barriers with HSE06's edges are a mean of 0.6 eV (28%) off, counting three that we couldn't calculate as wholly wrong, and their changes between electrodes 0.47 eV (94%), with 71% of signs right. In GaN the Fermi level always came out too near the valence band, by up to 1.2 eV. In our own tests, HSE06 in the whole stack differed from its edges alone by a mean of 0.15 eV, and by up to 0.7 (25%). An electrode twice as thick moved two stacks' barriers by up to 0.07 eV (3%), and Quantum ESPRESSO matched VASP's PBEsol barriers to a mean of 0.01 eV (under 1%). The barriers' changes on switching also miss our mark. Eight are a mean of 0.7 eV (130%) from measured ones, which is worse than guessing no change. SrRuO₃'s screening length on BaTiO₃ is 2.1 and 3.4 times two measured ones. An electrode twice as thick moved two stacks' changes by 0.05 eV (14 and 10%). Faces of nearly the same energy can have very different barriers, and the search can miss a lower one. Between HfO₂, Hf₀.₅Zr₀.₅O₂ and ZrO₂ on one electrode, beyond the usual shift between those films, 30% of the barriers differed by over 0.25 eV (14% of their mean), and the worst by 2.5 eV, which can reverse the change on switching. So such a difference may come from the face that was found, and not from the film or electrode.", "numerical_checks": "The relaxation took 5 DFT points, and left a largest force of 0.020 eV/Å. A single point with spin ended with no moment over 0.05 µB. A finer k-mesh moves PBEsol's barriers by up to 0.002 eV (0.0% of its gap), and the voltage across the film from -0.039 to -0.039 V (by 2%).", "doubts": ["Some of these results are doubtful; see the notes after them."], "the_film's_bulk": {"lattice": "stress-free", "atoms_in_its_cell": 28, "that_cell's_r²SCAN+rVV10_edges_A": [8.015, 8.035, 4.827], "angles_deg": [90.0, 90.0, 120.0], "gaps_eV": {"r²SCAN+rVV10": 5.15, "PBEsol": 4.47, "LDA": 4.57, "RPBE": 4.58, "TASK": 6.17, "HSE06": 5.92}, "the_polar_phase's_r²SCAN+rVV10_polarisation_across_the_film_uC_per_cm2": 138.1, "its_PBEsol_optical_permittivity": 4.79}, "the_electrodes": {"crystal": "rock-salt TiN", "face": "N-ended TiN(111)", "r²SCAN+rVV10_bulk_a_b_c_A": [4.222, 4.222, 4.222], "principal_strains_to_fit_the_film_percent": [1.7, 1.4], "atomic_planes": 11, "atoms_in_its_first_plane": {"N": 7}}, "on_switching": {"about": "The downward state is the upward one inverted. Each polarity has its own lowest interfaces, so these include any change in their bonding or registry, which a real electrode may not follow. The effective screening length is ε₀ times the barrier's change over the displacement field's, and is negative where that bonding outweighs the imperfect screening.", "either_electrode": {"electron_barrier_with_the_polarisation_pointing_away_less_towards_it_eV": {"r²SCAN+rVV10": 0.03, "PBEsol": 0.04, "LDA": 0.05, "RPBE": 0.06, "TASK": -0.03, "the_methods_agree_in_sign": "too close to tell", "PBEsol_on_a_finer_k-mesh": 0.04}, "r²SCAN+rVV10_effective_screening_length_A": 0.001}}, "polarised_upwards": {"outcome": "It stays polar, with 100% of the bulk's polarisation across its middle.", "between_the_outermost_cation_planes_A": 16.93, "barriers_at_the_bottom_and_top_eV": {"HSE06's edges on r²SCAN+rVV10's line-up": {"for_electrons": [3.73, 3.71], "for_holes": [2.17, 2.19]}, "r²SCAN+rVV10": {"for_electrons": [3.61, 3.59], "for_holes": [1.52, 1.55]}, "PBEsol": {"for_electrons": [3.18, 3.14], "for_holes": [1.27, 1.31]}, "LDA": {"for_electrons": [3.31, 3.26], "for_holes": [1.25, 1.3]}, "RPBE": {"for_electrons": [3.25, 3.19], "for_holes": [1.31, 1.36]}, "TASK": {"for_electrons": [4.4, 4.43], "for_holes": [1.75, 1.72]}, "PBEsol_on_a_finer_k-mesh": {"for_electrons": [3.19, 3.15], "for_holes": [1.26, 1.3]}}, "upward_field_in_the_film_MV_per_cm": {"r²SCAN+rVV10": -0.2, "PBEsol": -0.2, "LDA": -0.3, "RPBE": -0.3, "TASK": 0.2}, "r²SCAN+rVV10_in_the_middle": {"upward_polarisation_of_its_structure_at_no_field_uC_per_cm2": 138.3, "upward_displacement_field_uC_per_cm2": 138.3, "strain_across_the_film_percent": 0.1}, "r²SCAN+rVV10_cation_planes_from_the_bottom": {"height_A": [0.0, 2.4, 4.81, 7.23, 9.64, 12.06, 14.48, 16.93], "cations'_offset_above_their_layer's_anions_A": [0.61, 0.55, 0.56, 0.56, 0.56, 0.56, 0.56, 0.59], "that_offset_in_the_bulk_A": [0.56, 0.56, 0.56, 0.56, 0.56, 0.56, 0.56, 0.56], "states_at_the_Fermi_level_per_eV_and_cation": [0.0011, 0.00011, 1.3e-05, 3e-06, 1.2e-05, 9.4e-05, 0.00072, 0.0038], "cations'_mean_Bader_charge_e": [2.36, 2.37, 2.36, 2.36, 2.36, 2.36, 2.36, 2.37]}, "r²SCAN+rVV10_interfaces": {"bottom": {"outermost_cations_to_the_electrode's_first_plane_A": 3.21, "that_plane's_buckling_A": 0.45, "outermost_non-metals'_heights_beyond_those_cations_A": {"N": [0.32, 0.46, 0.48, 0.49, 0.59, 0.66, 1.27]}, "contacts_from_the_film_to_the_electrode": [{"pair": "N–Ti", "per_nm2": 10.8, "shortest_and_mean_A": [1.94, 2.09]}, {"pair": "B–Ti", "per_nm2": 1.8, "shortest_and_mean_A": [2.47, 2.47]}, {"pair": "Al–Ti", "per_nm2": 10.8, "shortest_and_mean_A": [2.66, 3.01]}], "this_face_has_reacted": "The electrode took 1 of the film's N in each cell, against 7 of its cations in a plane.", "Bader_charge_of_the_electrode's_nearer_half_e_per_nm2": 4.46, "outermost_non-metals'_mean_Bader_charges_e": {"N": -2.18}, "search": "PET-MAD relaxed 192 structures, and DFT tried 3. In J/m² over the chosen one they had 0.00, 0.26, 0.26 in r²SCAN+rVV10, roughly, and 0.00, 0.18, 0.28 on PET-MAD."}, "top": {"outermost_cations_to_the_electrode's_first_plane_A": 1.88, "that_plane's_buckling_A": 0.08, "outermost_non-metals'_heights_beyond_those_cations_A": {"N": [-0.81, -0.61, -0.6, -0.54, -0.52, -0.51, -0.51]}, "contacts_from_the_film_to_the_electrode": [{"pair": "Al–N", "per_nm2": 10.8, "shortest_and_mean_A": [1.91, 1.98]}, {"pair": "Al–Ti", "per_nm2": 14.3, "shortest_and_mean_A": [2.9, 3.08]}], "Bader_charge_of_the_electrode's_nearer_half_e_per_nm2": -7.1, "outermost_non-metals'_mean_Bader_charges_e": {"N": -2.34}, "search": "PET-MAD relaxed 192 structures, and DFT tried 4. In J/m² over the chosen one they had 0.00, 0.01, 0.01, 0.19 in r²SCAN+rVV10, roughly, and 0.00, 0.04, 0.05, 0.29 on PET-MAD."}}, "r²SCAN+rVV10_structure": {"formula": "N98B8Al48Ti35", "cell_A": [[8.015, 0.0, 0.0], [-4.021, 6.956, 0.0], [1.774, -2.247, 33.974]], "only_these_atoms_are_printed": "those from 0.7 Å inside the outermost cations' planes to 3.7 Å outside", "atoms_x_y_z_A": "N 3.83 0.31 -3.38; N 4.54 3.32 -3.38; N -0.44 4.47 -3.26; N -2.94 6.13 -3.25; N 1.65 2.20 -3.23; N 2.46 5.70 -3.05; N 0.80 1.54 -2.93; Ti 0.65 5.91 -2.47; Ti -1.90 3.41 -2.36; Ti 3.72 6.84 -2.02; N 6.66 1.69 -1.27; N -1.85 4.37 -0.66; N 0.48 6.36 -0.59; N 1.34 0.34 -0.49; N 1.14 3.47 -0.48; N 3.86 2.42 -0.46; N 3.47 5.72 -0.32; Al 5.11 1.15 -0.23; Al -0.56 3.05 -0.10; Al -1.31 6.07 -0.06; Al 2.15 2.02 -0.04; Al 4.43 4.06 -0.02; Al 1.70 5.08 0.07; B -3.71 6.75 0.38; N 2.13 1.82 16.32; N -1.32 6.22 16.33; N 1.68 5.04 16.38; B 1.68 0.38 16.39; N -0.64 3.11 16.41; N 5.23 1.05 16.41; N 4.50 3.95 16.42; Al 3.44 5.35 16.95; Al 0.54 6.40 16.98; Al 1.08 3.36 16.99; Al 7.03 1.36 17.00; Al 3.93 2.24 17.08; Al -1.84 4.44 17.11; N -0.13 0.82 18.75; N 2.96 1.78 18.81; N 3.39 4.82 18.81; N 0.63 3.69 18.82; N -1.79 5.58 18.82; N 5.68 2.75 18.82; N 1.02 6.65 18.83; Ti -3.46 6.07 19.74; Ti 3.39 0.08 19.77; Ti 1.14 2.06 19.78; Ti 1.68 5.05 19.81; Ti 6.25 1.11 19.82; Ti 4.02 3.09 19.85; Ti -1.17 4.03 19.91"}}, "notes_on_the_results": {"doubts": ["In this stack, the bottom electrode's planes 1 and 2, counted from the film, rearranged, with atoms up to 1.3 Å (rms) from its crystal's sites.", "In this stack, the bottom face reacted in the search and isn't abrupt, as the electrode took 1 of the film's N in each cell, against 7 of its cations in a plane."]}, "run_times": ["r²SCAN+rVV10 relaxation of the film's bulk crystal in VASP (28 atoms): 6,604 s on 32 vCPUs (AMD EPYC).", "r²SCAN+rVV10, PBEsol, LDA, RPBE, TASK band edges of the film's bulk crystal in VASP (28 atoms): 261 s on 32 vCPUs (Intel Xeon).", "HSE06 band edges of the film's bulk crystal in VASP (28 atoms): 4,354 s on 32 vCPUs (AMD EPYC).", "r²SCAN+rVV10 Berry phases and PBEsol optical permittivity of the film's bulk crystal in VASP (28 atoms): 1,156 s on 32 vCPUs (AMD EPYC).", "r²SCAN+rVV10 relaxation of an electrode's bulk crystal in VASP (8 atoms): 752 s on 16 vCPUs (AMD EPYC).", "search for an interface's structure with the learned potential PET-MAD, 2 runs (133 atoms): 682 to 878 s each on 32 vCPUs (AMD EPYC).", "first relaxation of a capacitor with the learned potential PET-MAD, 7 runs (161 to 189 atoms): 13 to 34 s each on 8 vCPUs (AMD EPYC).", "r²SCAN+rVV10 relaxation of a capacitor in VASP, with steps from PET-MAD, 7 runs (161 to 189 atoms): 2,467 to 5,209 s each on 32 vCPUs (AMD EPYC, Intel Xeon).", "r²SCAN+rVV10 single point of a capacitor in VASP, with Bader charges by critic2 (189 atoms): 1,548 s on 32 vCPUs (Intel Xeon).", "PBEsol, LDA, RPBE single points of a capacitor in VASP (189 atoms): 2,019 s on 32 vCPUs (AMD EPYC).", "PBEsol single point of a capacitor in VASP (189 atoms): 1,190 s on 32 vCPUs (Intel Xeon).", "r²SCAN+rVV10 single point of a capacitor with spin in VASP (189 atoms): 2,452 s on 32 vCPUs (AMD EPYC).", "TASK single point of a capacitor in VASP (189 atoms): 1,610 s on 32 vCPUs (AMD EPYC).", "r²SCAN+rVV10 band edges and Berry phase of a crystal that repeats the film's middle in VASP (28 atoms): 208 s on 32 vCPUs (AMD EPYC)."]}